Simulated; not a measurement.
{"formula": "Sc6AsSe3", "space_group": "P2_1/m", "property": "relaxed structure and formation energy", "method": {"name": "r²SCAN", "program": "dft", "known_error": "On compounds other than oxides and halides in our tests, it missed measured formation enthalpies by 0.06 eV per atom and volumes by 1.6% on average. Its competing phases and elements may have used any of our builds. Put on one zero, their energies agreed within 0.13 meV per atom in nine of ten, but about one magnetic run in fifty ended in another state."}, "notes": ["DFT took every step of the relaxation. No distortion of lower symmetry was looked for, except any that an order of spins or orbitals brings, so the crystal may be unstable against one.", "The hull is built from a list of measured and predicted phases of these elements, in the same method. Most of those were relaxed by a learned potential and then loosely by DFT, which in a few left the potential's cell as it was.", "In our tests the cohesive energies of 22 transition metals missed by 0.4 eV per atom on average, and a compound carries its elements' errors in proportion.", "The states at the Fermi level are averaged over about 0.1 eV.", "A label such as Sc1 counts that element's sites, in the structure's order.", "The formation energy is relative to hcp Sc (ferromagnetic in r²SCAN, unlike the real metal; the moments lower that metal by about 40 meV per Sc atom), black As (not its usual form) and trigonal Se.", "Our list of phases has no other structure of this formula, so none was compared."], "caution": "Some of these results are doubtful; see the notes after them.", "structure": {"cell": {"a": 11.179, "b": 3.748, "c": 11.321, "beta": 114.77}, "sites": [["Sc", "2e", 0.035, 0.25, 0.368], ["Sc", "2e", 0.1037, 0.25, 0.9341], ["Sc", "2e", 0.2472, 0.25, 0.7411], ["Sc", "2e", 0.4605, 0.25, 0.0923], ["Sc", "2e", 0.5938, 0.25, 0.4498], ["Sc", "2e", 0.7269, 0.25, 0.7909], ["As", "2e", 0.7097, 0.25, 0.0651], ["Se", "2e", 0.0864, 0.25, 0.1624], ["Se", "2e", 0.4732, 0.25, 0.7263], ["Se", "2e", 0.8388, 0.25, 0.4516]], "relaxed_in": "r²SCAN", "before_relaxation": {"source": "a calculated one from the Alexandria database", "space_group": "P2_1/m", "cell": {"a": 11.202, "b": 3.761, "c": 11.29, "beta": 114.44}, "sites": [["Sc", "2e", 0.0362, 0.25, 0.3694], ["Sc", "2e", 0.1014, 0.25, 0.9321], ["Sc", "2e", 0.248, 0.25, 0.7413], ["Sc", "2e", 0.4612, 0.25, 0.093], ["Sc", "2e", 0.5977, 0.25, 0.4541], ["Sc", "2e", 0.7285, 0.25, 0.7932], ["As", "2e", 0.7114, 0.25, 0.0628], ["Se", "2e", 0.0878, 0.25, 0.1624], ["Se", "2e", 0.4741, 0.25, 0.7238], ["Se", "2e", 0.8389, 0.25, 0.451]]}}, "values": {"formation_energy_eV_per_atom": -1.354, "energy_above_hull_meV_per_atom": 88, "cohesive_energy_eV_per_atom": 4.82, "band_gap_eV": 0.0, "states_at_fermi_level_per_eV_per_atom": 0.52, "unenhanced_sommerfeld_coefficient_mJ_per_K2_per_mol_of_atoms": 1.22, "density_g_per_cm3": 4.48, "volume_Å3_per_atom": 21.54, "magnetic_order": "none", "dimensions_of_bonding": 3, "is_polar": false, "nearest_neighbours_Å": {"Sc–Se": 2.6, "Sc–As": 2.73}, "neighbours": {"Sc1": "4 Se (1 at 2.62, 2 at 2.69 and 1 at 2.73 Å) and 4 Sc (2 at 3.42 and 2 at 3.63 Å)", "Sc2": "3 Se (1 at 2.67 and 2 at 2.70 Å), 2 As at 2.80 Å and 6 Sc at 3.21 to 3.63 Å", "Sc3": "3 Se (1 at 2.60 and 2 at 2.73 Å), 2 As at 2.77 Å and 11 Sc at 3.21 to 3.88 Å", "Sc4": "2 Se at 2.65 Å, 3 As (2 at 2.73 and 1 at 2.93 Å) and 11 Sc at 3.19 to 3.75 Å", "Sc5": "3 Se (2 at 2.61 and 1 at 2.73 Å) and 8 Sc at 3.35 to 3.82 Å", "Sc6": "3 Se (1 at 2.62 and 2 at 2.69 Å), 1 As at 3.19 Å and 5 Sc (2 at 3.44, 2 at 3.46 and 1 at 3.51 Å)", "As": "8 Sc at 2.73 to 3.19 Å", "Se1": "6 Sc at 2.62 to 2.70 Å", "Se2": "6 Sc at 2.60 to 2.65 Å", "Se3": "6 Sc (2 at 2.69 and 4 at 2.73 Å)"}, "lowest_mixture_of_other_formulas": [{"formula": "ScSe", "space_group": "P6_3/mmc", "share_of_atoms": 0.4, "formation_energy_eV_per_atom": -1.836, "structure_is_by_analogy": true}, {"formula": "Sc2AsSe", "space_group": "P6_3/mmc", "share_of_atoms": 0.4, "formation_energy_eV_per_atom": -1.767, "structure_is_from": "Alexandria"}, {"formula": "Sc", "share_of_atoms": 0.2}], "energy_above_that_mixture_meV_per_atom": 88, "lower_form_from_a_second_start": {"space_group": "P2_1/m", "cell": {"a": 10.983, "b": 3.713, "c": 10.76, "beta": 105.68}, "sites": [["Sc", "2e", 0.1103, 0.25, 0.4199], ["Sc", "2e", 0.1186, 0.25, 0.9507], ["Sc", "2e", 0.2968, 0.25, 0.7569], ["Sc", "2e", 0.4572, 0.25, 0.1092], ["Sc", "2e", 0.6387, 0.25, 0.4817], ["Sc", "2e", 0.7656, 0.25, 0.7907], ["As", "2e", 0.693, 0.25, 0.048], ["Se", "2e", 0.0515, 0.25, 0.1654], ["Se", "2e", 0.5124, 0.25, 0.6807], ["Se", "2e", 0.8532, 0.25, 0.3947]]}}, "notes_on_the_results": {"notes": ["Through its 0 to 3 As and 2 to 4 Se, each Sc shares edges with 3 to 11 Sc, and corners with 9 to 14 Sc (Sc–Se/As–Sc 78 to 179°).", "Started from a learned potential's guess instead, DFT relaxes the crystal into another form, with space group P2_1/m and 21.12 Å³ per atom, which is 10 meV per atom lower, and which the energy above the hull doesn't count.", "Neighbours in that form: Sc1 has 4 Se (1 at 2.64, 2 at 2.67 and 1 at 2.76 Å) and 9 Sc at 3.25 to 3.81 Å. Sc2 has 3 Se (1 at 2.61 and 2 at 2.69 Å), 2 As at 2.78 Å and 9 Sc at 3.22 to 3.79 Å. Sc3 has 3 Se at 2.71 Å, 2 As at 2.78 Å and 9 Sc at 3.22 to 3.72 Å. Sc4 has 3 As (2 at 2.74 and 1 at 2.84 Å), 2 Se at 2.87 Å and 10 Sc at 3.27 to 3.72 Å. Sc5 has 4 Se (1 at 2.76, 2 at 2.77 and 1 at 2.85 Å) and 9 Sc at 3.24 to 3.71 Å. Sc6 has 3 Se (2 at 2.68 and 1 at 2.71 Å), 1 As at 3.08 Å and 7 Sc at 3.24 to 3.48 Å. As has 8 Sc at 2.74 to 3.08 Å. Se1 has 6 Sc at 2.61 to 2.69 Å. Se2 has 7 Sc at 2.71 to 2.87 Å. Se3 has 6 Sc (2 at 2.67, 2 at 2.71 and 2 at 2.76 Å).", "The other values and the later notes are of the crystal, and not of that form.", "The ScSe in the mixture lies 33 meV per atom below a measured form, which is in space group Fm-3m (COD 1537916).", "No lower state came from starting with parallel or opposed spins."]}, "run_times": {"relaxation_and_ground_state": ["The learned potential PET-MAD, first guess at the structure, which DFT may not use (20 atoms): 11 s on 4 vCPUs (Intel Xeon).", "r²SCAN single point, 17 runs (20 atoms, spin-polarised): from 32 s (80 k-points, light settings) to 5.7 min (84 k-points, light settings) on 4 vCPUs, summing to 39 min.", "r²SCAN single point, 10 runs (20 atoms): from 5 s (80 k-points, light settings) to 47 s (80 k-points, spin-polarised, light settings) on 16 vCPUs (AMD EPYC), summing to 4.5 min.", "r²SCAN relaxation, 2 runs (20 atoms, 90 k-points): 18 s (6 steps) and 3.1 min (spin-polarised, 8 steps) on 16 vCPUs (AMD EPYC).", "r²SCAN relaxation (20 atoms, 90 k-points, spin-polarised, 13 steps): 14 s on one H100 GPU.", "r²SCAN relaxation, 2 runs (20 atoms, 40 k-points, spin-polarised, 4 steps): 72 to 74 s each on 4 vCPUs.", "r²SCAN single point with band energies (20 atoms, 120 k-points, bands at 165 k-points): 2.1 min on 4 vCPUs (AMD EPYC).", "Together these used 5.0 vCPU-hours and 14 s of an H100."]}}